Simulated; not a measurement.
{"formula": "CeAm4N5", "space_group": "R-3m", "property": "band gap", "method": {"name": "HSE06, without phonons or spin–orbit coupling", "program": "dft", "known_error": "In our tests HSE06 left no gap in two magnets that are measured to have one of about 1 eV or more."}, "notes": ["The calculation keeps the crystal's symmetry, so it could miss a gap that needs orbitals or charges to order, or atoms to pair.", "The remaining notes are on the crystal's structure and ground state.", "Nearly all the compounds of Am from which the hull is built are copies of like elements' compounds, so a missing competing phase is likelier than usual.", "r²SCAN leaves the 4f electron of trivalent Ce at the Fermi level, which can make an insulator a metal. A partly filled 4f shell has several states in r²SCAN, and a calculation can end in one that is up to 0.1 eV per atom above the lowest.", "A partly filled 5f shell has several states in r²SCAN, and a calculation can end in one that is up to 0.1 eV per atom above the lowest, with another gap and another ranking of the magnetic orders. In our tests, r²SCAN's volumes for metals with moments on americium ran from 4 to 15% too large. In our tests against measurement, r²SCAN bound trivalent americium too weakly, by about 0.8 eV for each Am atom, and tetravalent by 0.4. So it can make americium divalent where it really isn't.", "The ground state's moments on americium are the spins alone, without the orbital moments that spin–orbit coupling brings. In trivalent americium, the usual kind, the orbital moment cancels the spin, so americium may really have no moment.", "DFT can miss strong correlation in the 5f bands of americium, so the real states at the Fermi level may be quite different.", "r²SCAN can give a metal moments that are too large, or that the real one lacks, and can choose the wrong order."], "caution": "Some of these results are doubtful; see the notes after them.", "values": {"band_gap_eV": 0.0}, "structure": {"cell": {"a": 3.555, "c": 43.496}, "sites": [["Ce", "3a", 0, 0, 0], ["Am", "6c", 0, 0, 0.1996], ["Am", "6c", 0, 0, 0.4009], ["N", "3b", 0, 0, 0.5], ["N", "6c", 0, 0, 0.0993], ["N", "6c", 0, 0, 0.3022]], "relaxed_in": "r²SCAN", "starting_structure": "a guess, made by putting other elements into another crystal's structure, with its cell estimated from like compounds, by learned potentials and a fit to DFT's volumes"}, "ground_state": {"method": "r²SCAN", "program": "dft", "energy_above_hull_meV_per_atom": 0, "band_gap_eV": 0.0, "band_gap_with_spin_orbit_eV": 0.0, "magnetic_order": "antiferromagnetic"}, "notes_on_the_results": {"notes": ["HSE06's state is the lower of two that were found with the d or f orbitals filled differently, by 36 meV per atom.", "The remaining notes are on the crystal's structure and ground state.", "Spin–orbit coupling takes the ground state's density of states at the Fermi level from 0.92 to 1.14 per eV per atom. So large a change may come from a sharp peak, and is then unreliable."]}, "run_times": {"this_property": ["HSE06 single point with band energies (20 atoms, 64 k-points, bands at 8 k-points, spin-polarised): 35 min on 16 vCPUs (Intel Xeon).", "HSE06 single point with band energies (20 atoms, 64 k-points, bands at 8 k-points, spin-polarised): 42 min on 32 vCPUs (Intel Xeon).", "PBEsol+U single point, 5 runs (20 atoms, 16 k-points, spin-polarised): 44 s to 21 min each on 4 vCPUs (Intel Xeon), summing to 58 min.", "PBEsol+U search for the lowest filling of the orbitals (20 atoms, 16 k-points, spin-polarised, light settings): 9.2 min on 16 vCPUs (Intel Xeon).", "HSE06 single point with band energies, with its SCF unconverged (20 atoms, 64 k-points, bands at 8 k-points, spin-polarised): 5.3 min on 32 vCPUs (Intel Xeon).", "Together these used 41 vCPU-hours."]}}